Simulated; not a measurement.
{"formula": "Sc2TiInN", "space_group": "P4/mmm", "property": "relaxed structure and formation energy", "method": {"name": "r²SCAN", "program": "dft", "known_error": "On compounds other than oxides and halides in our tests, it missed measured formation enthalpies by 0.06 eV per atom and volumes by 1.6% on average. Its competing phases and elements may have used any of our builds. Put on one zero, their energies agreed within 0.13 meV per atom in nine of ten, but about one magnetic run in fifty ended in another state."}, "notes": ["A learned potential took the relaxation's first steps, and DFT finished it. No distortion of lower symmetry was looked for, except any that an order of spins or orbitals brings, so the crystal may be unstable against one.", "The hull is built from a list of measured and predicted phases of these elements, in the same method. Most of those were relaxed by a learned potential and then loosely by DFT, which in a few left the potential's cell as it was.", "In our tests the cohesive energies of 22 transition metals missed by 0.4 eV per atom on average, and a compound carries its elements' errors in proportion.", "The states at the Fermi level are averaged over about 0.1 eV.", "Our list of phases has no other structure of this formula, so none was compared.", "r²SCAN can give a metal moments that are too large, or that the real one lacks, and can choose the wrong order."], "structure": {"cell": {"a": 4.475, "c": 4.173}, "sites": [["Sc", "2e", 0, 0.5, 0.5], ["Ti", "1a", 0, 0, 0], ["In", "1c", 0.5, 0.5, 0], ["N", "1b", 0, 0, 0.5]], "relaxed_in": "r²SCAN", "before_relaxation": {"source": "a calculated one from the Alexandria database", "space_group": "P4/mmm", "cell": {"a": 4.468, "c": 4.219}, "sites": [["Sc", "2e", 0, 0.5, 0.5], ["Ti", "1a", 0, 0, 0], ["In", "1c", 0.5, 0.5, 0], ["N", "1b", 0, 0, 0.5]]}}, "values": {"formation_energy_eV_per_atom": -1.155, "energy_above_hull_meV_per_atom": 29, "cohesive_energy_eV_per_atom": 5.14, "band_gap_eV": 0.0, "states_at_fermi_level_per_eV_per_atom": 0.42, "unenhanced_sommerfeld_coefficient_mJ_per_K2_per_mol_of_atoms": 0.98, "density_g_per_cm3": 5.3, "volume_Å3_per_atom": 16.72, "magnetic_order": "antiferromagnetic", "kind_of_order_is_decided_in_this_method": true, "net_moment_μB_per_formula_unit": 0.0, "dimensions_of_bonding": 3, "is_polar": false, "nearest_neighbours_Å": {"Ti–N": 2.09, "Sc–N": 2.24, "Sc–In": 3.06}, "neighbours": {"Sc": "2 N at 2.24 Å (180° apart), 4 Ti at 3.06 Å, 4 In at 3.06 Å and 4 Sc at 3.16 Å", "Ti": "2 N at 2.09 Å (180° apart), 8 Sc at 3.06 Å and 4 In at 3.16 Å", "In": "8 Sc at 3.06 Å and 4 Ti at 3.16 Å [cuboctahedron]", "N": "2 Ti at 2.09 Å and 4 Sc at 2.24 Å [NTi₂Sc₄ octahedron]"}, "lowest_mixture_of_other_formulas": [{"formula": "Sc3InN", "space_group": "Pm-3m", "share_of_atoms": 0.5, "formation_energy_eV_per_atom": -1.271, "structure_is_from": "the Materials Project"}, {"formula": "Ti2N", "space_group": "P4_2/mnm", "share_of_atoms": 0.3, "formation_energy_eV_per_atom": -1.458, "structure_is_from": "the Materials Project"}, {"formula": "ScIn", "space_group": "P4/mmm", "share_of_atoms": 0.2, "formation_energy_eV_per_atom": -0.556, "structure_is_from": "the Materials Project"}], "energy_above_that_mixture_meV_per_atom": 29}, "notes_on_the_results": {"notes": ["The formation energy is relative to hcp Sc (ferromagnetic in r²SCAN, unlike the real metal; the moments lower that metal by about 40 meV per Sc atom), ω-Ti (lower in r²SCAN than its usual form), tetragonal In and N₂ molecules."]}, "run_times": {"relaxation_and_ground_state": ["The learned potential PET-MAD, first guess at the structure, which DFT may not use (5 atoms): 11 s on 4 vCPUs (Intel Xeon).", "r²SCAN single point, 11 runs: from 7 s (5 atoms, 360 k-points, light settings) to 33 s (10 atoms, 512 k-points, spin-polarised) on 4 vCPUs (AMD EPYC), summing to 2.6 min.", "r²SCAN single point, 5 runs (20 atoms, spin-polarised): from 11 s (128 k-points, light settings) to 33 s (256 k-points) on 16 vCPUs (AMD EPYC), summing to 95 s.", "r²SCAN relaxation (5 atoms, 432 k-points, spin-polarised, 5 steps): 26 s on 4 vCPUs (AMD EPYC).", "r²SCAN relaxation, 3 runs (spin-polarised): from 12 s (10 atoms, 216 k-points, 5 steps) to 36 s (20 atoms, 112 k-points, 5 steps) on 16 vCPUs (AMD EPYC), summing to 65 s.", "r²SCAN single point (10 atoms, 192 k-points, spin-polarised, light settings): 95 s on 4 vCPUs (AMD EPYC).", "r²SCAN single point with band energies (10 atoms, 512 k-points, bands at 153 k-points, spin-polarised): 18 s on 16 vCPUs (AMD EPYC).", "Together these used 67 vCPU-minutes."]}}